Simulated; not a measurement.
{"formula": "BaZn2As2", "space_group": "P-3m1", "property": "refractive index and optical absorption", "method": {"name": "r²SCAN by independent particles, moved to HSE06's gap, without excitons, local fields, phonons or spin–orbit coupling", "program": "dft", "known_error": "In our tests on 54 crystals with direct gaps over 1.2 eV, it missed the refractive index measured below the gap by 3% on average, while Abbe numbers were about a quarter too high, and absorption near the edge was often only half the measured."}, "caution": "Some of these results are doubtful; see the notes after them.", "values": {"refractive_index_at_long_wavelengths": 3.29, "electronic_permittivity": 10.8, "refractive_index_at_589_nm": 4.22, "refractive_index_at_589_nm_by_polarisation": {"across c": 4.19, "along c": 4.28}, "birefringence_at_long_wavelengths": 0.024, "birefringence_at_589_nm": 0.093, "abbe_number": null, "onset_of_direct_absorption_at_1_per_μm_eV": 1.55, "onset_above_band_gap_eV": 0.61, "onset_of_direct_absorption_at_10_per_μm_eV": 2.18, "direct_absorption_at_589_nm_per_μm": 7.7, "efficiency_of_an_ideal_solar_cell_0.5_μm_thick_by_direct_absorption_percent": 18.7}, "structure": {"cell": {"a": 4.279, "c": 7.594}, "sites": [["Ba", "1a", 0, 0, 0], ["Zn", "2d", "1/3", "2/3", 0.3753], ["As", "2d", "1/3", "2/3", 0.7156]], "relaxed_in": "r²SCAN", "starting_structure": "a calculated one from the Open Quantum Materials Database"}, "ground_state": {"method": "r²SCAN", "program": "dft", "energy_above_hull_meV_per_atom": 39, "magnetic_order": "none"}, "notes_on_the_results": {"notes": ["Every transition is moved up by 0.42 eV, which makes the least direct gap 1.04 eV, as in HSE06. The band gap in HSE06 is 0.95 eV, and without phonons nothing is absorbed between the two.", "The transition across r²SCAN's least direct gap, at Γ, is forbidden or nearly so: its Kane energy 2|p|²/m is under 0.01 eV. The first transition at that point whose mean Kane energy is 1 eV or more lies 0.50 eV higher.", "Direct absorption that is under 1 per μm, but can still matter in a thick piece, begins at the least direct gap of 1.04 eV.", "Some polarisation reaches 1 per μm at 1.53 eV, and at 1.67 eV all of them do, a spread of 0.13 eV. By axis, it is first reached at 1.53 eV across c and 1.67 eV along c.", "Up to 8 eV, the mean ε₂, smoothed by 0.1 eV, has peaks of 12 at 2.6 eV, 14 at 3.6 eV and 14 at 5.2 eV.", "Light of 589 nm lies above the direct gap, so the index there is the real part of a complex one, which we haven't tested and which can change fast with the wavelength. The mean index rises by 0.0756 from 656 to 486 nm, for an Abbe number of 42.7, which doesn't count, since the crystal absorbs at or near those wavelengths.", "Sunlight (AM1.5G) offers 51.0 mA/cm² above the band gap of 0.95 eV, of which a film 500 nm thick on a mirror, with no reflection at its front, absorbs 31.3 by direct transitions. With only the radiative loss of a perfect absorber with that gap, a film's efficiency would be 18.7%.", "Spin–orbit coupling, which is left out, narrows the band gap by 0.09 eV, and may move the onsets by as much.", "The onsets share the error of HSE06's gap. In our tests on 27 semiconductors to which it gave under 1 eV, HSE06 missed the measured gap by 0.2 eV on average.", "The remaining notes are on the crystal's structure and ground state.", "The crystal lies 39 meV per atom above another structure of this formula, a measured one (COD 7221354) in space group Pnma.", "At its size, the gap in r²SCAN is typically 20 to 40% too narrow, by our tests, and can be under half the real one."]}, "run_times": {"this_property": ["HSE06 single point with band energies (5 atoms, 196 k-points, bands at 2 k-points): 20 s on 16 vCPUs (AMD EPYC).", "r²SCAN single point with independent-particle optics (5 atoms, 320 k-points, 60 bands, k·p interpolation between the k-points): 41 s on 4 vCPUs (AMD EPYC).", "r²SCAN single point with independent-particle optics (5 atoms, 320 k-points, 1 k-point for the optics, 14 empty bands): 10 s on 4 vCPUs (AMD EPYC).", "Together these used 8.7 vCPU-minutes."]}}